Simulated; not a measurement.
{"formula": "PbCrOsO6", "space_group": "P312", "property": "electric field gradients and quadrupole couplings", "method": {"name": "r²SCAN", "program": "dft", "known_error": "These runs use the DFT code's usual PAW data, as the ground state did."}, "notes": ["The gradients are for atoms at rest. Vzz is the tensor's principal value of largest size. A coupling is the size of eQVzz/h, for the isotope's tabulated quadrupole moment Q (Stone, IAEA, INDC(NDS)-0833, 2021).", "Spin–orbit coupling is left out, which can move the gradients at and beside Pb and Os. In our tests it moved some heavy elements' by next to nothing, and Bi's in Bi₂Se₃ by over half.", "We haven't compared a gradient at Pb and Os with measurement, so the known error doesn't cover it.", "The gradients are those of the magnetic state, whose order, uneven filling of the orbitals or slight distortion can give a site a gradient or an asymmetry that the structure's symmetry forbids. Where it makes a site's atoms differ, the largest is given. An NQR line leaves out the hyperfine field of that order, which would split it.", "The gradient at Os depends on how its open d shell is filled, which spin–orbit coupling, left out here, can change. In our tests on four salts of Fe with nearly degenerate d orbitals, the splittings were mostly 1.6 to 3 times too large.", "The remaining notes are on the crystal's structure and ground state.", "The ground state's two gaps alone don't show whether spin–orbit coupling has inverted the bands.", "The magnetic orders were compared without spin–orbit coupling, which is strong on Os, and can change which is lowest.", "r²SCAN can choose the wrong magnetic order, or give one to a crystal that really has none."], "caution": "Some of these results are doubtful; see the notes after them.", "values": {"sites": {"Pb": {"Vzz_1e21_V_per_m2": -3.75, "asymmetry": 0.0}, "Cr": {"Vzz_1e21_V_per_m2": -1.23, "asymmetry": 0.0, "isotope": "53Cr", "quadrupole_coupling_size_MHz": 4.46, "highest_NQR_line_MHz": 2.23}, "Os": {"Vzz_1e21_V_per_m2": -15.9, "asymmetry": 0.0, "Vzz_axis": "along c", "isotope": "189Os", "quadrupole_coupling_size_MHz": 332, "highest_NQR_line_MHz": 166}, "O": {"Vzz_1e21_V_per_m2": 4.48, "asymmetry": 0.81, "isotope": "17O", "quadrupole_coupling_size_MHz": 2.77, "highest_NQR_line_MHz": 0.756}}}, "structure": {"cell": {"a": 5.142, "c": 5.17}, "sites": [["Pb", "1a", 0, 0, 0], ["Cr", "1d", "1/3", "2/3", 0.5], ["Os", "1f", "2/3", "1/3", 0.5], ["O", "6l", 0.3895, 0.0042, 0.7055]], "relaxed_in": "r²SCAN", "starting_structure": "a calculated one from the Alexandria database"}, "ground_state": {"method": "r²SCAN", "program": "dft", "energy_above_hull_meV_per_atom": null, "magnetic_order": "antiferromagnetic"}, "notes_on_the_results": {"notes": ["By Löwdin's projections in the DFT code, Os's d orbitals hold 5.55 electrons, and dxy + dx²−y² − (dxz + dyz)/2 − dz² is −0.15, with z along the axis of Vzz. These counts move charge from anions to cations, so they compare only between sites with like neighbours, and to about 0.03 electron. A positive imbalance makes Vzz more positive, but uneven p orbitals, which aren't counted, often outweigh it.", "Where the asymmetry is near 1, Vzz's sign and axis say little.", "The remaining notes are on the crystal's structure and ground state.", "Without a U, the gap in r²SCAN of a compound with moments on an open d shell can be several times too narrow.", "We don't give the energy above the hull, which is in doubt."]}, "run_times": {"this_property": ["r²SCAN single point with electric field gradients (18 atoms, 500 k-points, spin-polarised): 91 s on 4 vCPUs (Intel Xeon).", "r²SCAN single point (18 atoms, 500 k-points, spin-polarised): 39 s on 16 vCPUs (Intel Xeon).", "Together these used 16 vCPU-minutes."]}}